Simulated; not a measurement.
{"series": "Loss of NMe2 from B(NMe2)ₙCl₃₋ₙ as a radical, in the gas", "what_changes": "the number of NMe2 ligands, n", "about": "These values are gathered from the members' own records, and the series may have further members that aren't given here. A pair of members is compared in the methods that have both. The methods disagree on it if two put it in opposite orders, each by more than any stated margin, and it's otherwise too close to tell if one is within that margin. Signs are counted likewise. A percentage is null where the mean size is within the margin. Agreement between methods doesn't show that they're right.", "quantities": [{"quantity": "the reaction's enthalpy at 298 K, in kJ/mol", "methods_and_checks": ["Single points, in Gaussian bases, on PBE0-D3(BJ) structures, with shared vibrational and spin–orbit terms. CCSD(T) is in a triple-zeta basis, with MP2's correction to quadruple zeta. A member may never have been made. The check that follows covers only the members that are marked as within it. On 36 measured main-group bond enthalpies (nearly all to H, halogens or alkyls, and none of them to Ga or In), ωB97M-V is off by a mean of 10 kJ/mol (3.1%), and passes the marks that were set beforehand."], "members": [{"member": "BCl2(NMe2)", "ωB97M-V": 528.7, "PBE0-D3(BJ)": 505.8, "r²SCAN-D4": 483.1, "ωB97M(2)": 531.5, "CCSD(T)": 524.2}, {"member": "BCl(NMe2)2", "ωB97M-V": 472.3, "PBE0-D3(BJ)": 445.9, "r²SCAN-D4": 425.0, "ωB97M(2)": 471.1, "CCSD(T)": 465.0}], "agreement": {"margin": 4.0, "all methods": {"on_each_member's_sign": {"agree": 2, "disagree": 0}, "on_each_pair's_order": {"agree": 1, "disagree": 0}}, "PBE0-D3(BJ) against ωB97M-V": {"on_each_member's_sign": {"agree": 2, "disagree": 0}, "on_each_pair's_order": {"agree": 1, "disagree": 0}, "mean_difference": -24.7, "mean_absolute_difference_as_percent_of_the_mean_size": 4.9, "mean_absolute_difference_in_changes_between_members_as_percent_of_their_mean_size": 6.2}, "r²SCAN-D4 against ωB97M-V": {"on_each_member's_sign": {"agree": 2, "disagree": 0}, "on_each_pair's_order": {"agree": 1, "disagree": 0}, "mean_difference": -46.5, "mean_absolute_difference_as_percent_of_the_mean_size": 9.3, "mean_absolute_difference_in_changes_between_members_as_percent_of_their_mean_size": 3.0}, "ωB97M(2) against ωB97M-V": {"on_each_member's_sign": {"agree": 2, "disagree": 0}, "on_each_pair's_order": {"agree": 1, "disagree": 0}, "mean_difference": 0.8, "mean_absolute_difference_as_percent_of_the_mean_size": 0.4, "mean_absolute_difference_in_changes_between_members_as_percent_of_their_mean_size": 7.1}, "CCSD(T) against ωB97M-V": {"on_each_member's_sign": {"agree": 2, "disagree": 0}, "on_each_pair's_order": {"agree": 1, "disagree": 0}, "mean_difference": -5.9, "mean_absolute_difference_as_percent_of_the_mean_size": 1.2, "mean_absolute_difference_in_changes_between_members_as_percent_of_their_mean_size": 5.0}}}, {"quantity": "the length of the bond that breaks, in Å", "methods_and_checks": ["Relaxed in PBE0-D3(BJ), in the DFT code. On 33 measured gas-phase bond lengths, PBE0-D3(BJ) is off by a mean of 0.009 Å (0.5%), and passes the marks that were set beforehand."], "members": [{"member": "BCl2(NMe2)", "PBE0-D3(BJ)": 1.387}, {"member": "BCl(NMe2)2", "PBE0-D3(BJ)": 1.413}]}]}